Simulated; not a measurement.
{"formula": "LiMg2Ga", "space_group": "Fm-3m", "property": "relaxed structure and formation energy", "method": {"name": "r²SCAN", "program": "dft", "known_error": "On alloys and other crystals with few anions or none in our tests, it missed measured formation enthalpies by 0.05 eV per atom and volumes by 1.5% on average. Its competing phases and elements may have used one too. Put on one zero, their energies agreed within 0.13 meV per atom in nine of ten, but about one magnetic run in fifty ended in another state."}, "notes": ["A learned potential took the relaxation's first steps, and DFT finished it. No distortion of lower symmetry was looked for, except any that an order of spins or orbitals brings, so the crystal may be unstable against one.", "The hull is built from a list of measured and predicted phases of these elements, in the same method. Most of those were relaxed by a learned potential and then loosely by DFT, which in a few left the potential's cell as it was.", "The states at the Fermi level are averaged over about 0.1 eV.", "The formation energy is relative to bcc Li, hcp Mg and α-Ga.", "Our list of phases has no other structure of this formula, so none was compared."], "values": {"formation_energy_eV_per_atom": -0.201, "energy_above_hull_meV_per_atom": 3, "cohesive_energy_eV_per_atom": 2.16, "band_gap_eV": 0.0, "states_at_fermi_level_per_eV_per_atom": 0.22, "unenhanced_sommerfeld_coefficient_mJ_per_K2_per_mol_of_atoms": 0.52, "density_g_per_cm3": 2.87, "volume_Å3_per_atom": 18.1, "magnetic_order": "none", "dimensions_of_bonding": 3, "is_polar": false, "nearest_neighbours_Å": {"Li–Mg": 2.86, "Mg–Ga": 2.86}, "neighbours": {"Li": "8 Mg at 2.86 Å and 6 Ga at 3.31 Å", "Mg": "4 Li at 2.86 Å, 4 Ga at 2.86 Å and 6 Mg at 3.31 Å", "Ga": "8 Mg at 2.86 Å and 6 Li at 3.31 Å"}, "lowest_mixture_of_other_formulas": [{"formula": "Li3Mg4Ga2", "space_group": "P-3m1", "share_of_atoms": 0.562, "formation_energy_eV_per_atom": -0.206, "structure_is_from": "Alexandria"}, {"formula": "LiMg4Ga2", "space_group": "R-3m", "share_of_atoms": 0.438, "formation_energy_eV_per_atom": -0.202, "structure_is_from": "Alexandria"}], "energy_above_that_mixture_meV_per_atom": 3}, "measured": ["Measured at an unlisted temperature: a = 6.569 Å (Izvestiya Akademii Nauk SSSR, Metally, page 192, 1979; COD 1522013). The relaxed volume is 2.2% larger.", "Measured: volume 17.72 Å³/atom (diffraction)."], "structure": {"cell": {"a": 6.616}, "sites": [["Li", "4a", 0, 0, 0], ["Mg", "8c", 0.25, 0.25, 0.25], ["Ga", "4b", 0.5, 0.5, 0.5]], "relaxed_in": "r²SCAN", "before_relaxation": {"source": "a measured one from the Crystallography Open Database", "space_group": "Fm-3m", "cell": {"a": 6.569}, "sites": [["Li", "4a", 0, 0, 0], ["Mg", "8c", 0.25, 0.25, 0.25], ["Ga", "4b", 0.5, 0.5, 0.5]]}}, "notes_on_the_results": {"notes": ["The relaxed crystal is itself among the listed phases, one from the Materials Project, and the Materials Project or the COD lists a sample in its space group.", "No moments survive from a start with parallel spins.", "Its electrons could fill whole bands, but these overlap the next by at least 0.71 eV."]}, "run_times": {"relaxation_and_ground_state": ["r²SCAN single point, 3 runs (4 atoms): from 3 s (432 k-points, spin-polarised, light settings) to 7 s (5×5×5 k-mesh, spin-polarised) on 4 vCPUs (AMD EPYC), summing to 15 s.", "r²SCAN relaxation, 2 runs (4 atoms): 7 s (8×8×8 k-mesh, 4 steps) and 13 s (14×14×14 k-mesh, 5 steps) on 4 vCPUs (AMD EPYC).", "r²SCAN single point with band energies (4 atoms, 9×9×9 k-mesh, bands at 108 k-points): 6 s on 4 vCPUs (AMD EPYC).", "Together these used 2.7 vCPU-minutes."]}}